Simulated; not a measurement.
{"formula": "TaNbSn", "space_group": "I4mm", "property": "orbital make-up of the electronic states", "method": {"name": "r²SCAN, with Löwdin's projections of the states", "program": "our DFT code", "known_error": "In our tests on 61 crystals, our DFT code and VASP agreed within 0.05 eV on a centre and 1 point on a share nine times in ten, but another choice of orbitals often changes a share by 10 to 60% of itself, and typically moves a centre by 0.1 eV, or by 0.3 for an early metal's d and 0.7 for a metal's p."}, "notes": ["Our DFT code projects the states on free atoms' orbitals, made orthogonal by Löwdin's method, and our own script averages over energy, so counts and shares are approximate.", "A shell's centre is the mean energy of the middle 80% of its filled states, over all its element's atoms, and its marks are the means around their 10% and 90% points. Its count includes its share of the bonds, so a formally empty shell has one too.", "Energies are from the Fermi level, and states are counted down to −17 eV. A shell may have gaps between its marks, so its centre is a mean and needn't be a level. Weight in a distant band can pull a mark far out, and the centre too.", "Densities of states are of both spins, and are converged to about 5%, except beside narrow peaks and in dips. Those at the Fermi level are averaged over about 0.1 eV, so beside a steep edge they take in its tail.", "The rest of the states lies in shells that aren't named, such as most elements' outer s, or in no orbital, as between the atoms. Most metals' empty p shells aren't projected on, so their neighbours' counts and shares take in part of that weight.", "These states are calculated without spin–orbit coupling, which would split Sn 5p and Ta 5d."], "values": {"filled_shells": {"Ta 5d": {"electrons_per_atom": 4.0, "centre_eV": -2.13, "lower_mark_eV": -5.0, "upper_mark_eV": -0.6}, "Nb 4d": {"electrons_per_atom": 4.4, "centre_eV": -2.09, "lower_mark_eV": -5.0, "upper_mark_eV": -0.6}, "Sn 5s": {"electrons_per_atom": 1.2, "centre_eV": -8.49, "lower_mark_eV": -9.9, "upper_mark_eV": -4.6}, "Sn 5p": {"electrons_per_atom": 2.7, "centre_eV": -3.6, "lower_mark_eV": -6.1, "upper_mark_eV": -1.4}}, "states_at_the_fermi_level_per_eV_per_atom": 0.39, "mean_states_per_eV_per_atom_in_ranges_from_the_fermi_level": {"−1.5 to 0 eV": 0.8, "−0.3 to 0 eV": 0.46, "0 to 0.3 eV": 0.37, "0 to 1.5 eV": 0.63}, "shares_at_the_fermi_level_percent": {"Nb 4d": 47, "Ta 5d": 42, "Sn 5p": 5, "Sn 5s": 1, "the rest": 5}, "states_at_the_fermi_level_per_eV_per_atom_of_its_element": {"Ta 5d": 0.48, "Nb 4d": 0.54, "Sn 5s": 0.013, "Sn 5p": 0.063}}, "structure": {"cell": {"a": 3.547, "c": 9.087}, "sites": [["Ta", "2a", 0, 0, 0], ["Nb", "2a", 0, 0, 0.3471], ["Sn", "2a", 0, 0, 0.6738]], "relaxed_in": "r²SCAN", "starting_structure": "a calculated one from the Alexandria database"}, "ground_state": {"method": "r²SCAN", "program": "our DFT code", "energy_above_hull_meV_per_atom": 34, "magnetic_order": "none"}, "notes_on_the_results": {"notes": ["Within 1.5 eV of the Fermi level the density of states, per eV and atom and averaged over about 0.1 eV, is highest (1.35) at the lower end of that range. Within 1.5 eV of the Fermi level it is lowest (0.37) at +0.10 eV."]}, "run_times": {"this_property": ["Our DFT code, r²SCAN single point with density of states (3 atoms, 11×11×11 k-mesh, 20×20×20 k-mesh for the density of states): 36 s on 4 vCPUs (AMD EPYC)."]}}